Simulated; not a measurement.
{"formula": "BiCmBr6", "space_group": "C2", "property": "effective masses", "method": {"name": "r²SCAN+rVV10 without spin–orbit coupling or phonons, as the bare bands' conductivity masses, averaged over each edge's carriers at 300 K", "program": "The DFT code and BoltzTraP2 26.3.1", "known_error": "We have no test on magnets or on bands as narrow as its electrons', whose masses depend strongly on the functional, and whose real carriers often hop as small polarons."}, "notes": ["The layers lie in the ab plane.", "A carrier's mass is the harmonic mean over directions.", "The distance to the next band is the least at one k-point, among the states within 0.1 eV of the edge.", "A density-of-states mass is that of one band with both spins which would hold as many carriers.", "The moments are held in their order, which a real crystal may have lost at 300 K. Another order, even of nearly the same energy, can halve or double a heavy mass.", "Values are capped at 50 mₑ. A heavier mass is only rough, and the interpolation's noise can make it far too light.", "In reality an actinide's 5f bands are much changed by spin–orbit coupling and by correlation, which are left out, so the figures for any edge that is made of them are only a rough guide.", "Coordinates of k are in the reciprocal axes of the conventional cell.", "The remaining notes are on the crystal's structure and ground state.", "Nearly all the compounds of Cm from which the hull is built are copies of like elements' compounds, so a missing competing phase is likelier than usual.", "Without spin–orbit coupling, the gap in r²SCAN+rVV10 of a compound of Pb, Bi or Po can be far wider than the real one, as it is in PbTe and Bi₂Te₃.", "With spin–orbit coupling a gap in r²SCAN+rVV10 is usually too narrow, so it needn't be nearer the real one than the gap without.", "r²SCAN+rVV10 can choose the wrong magnetic order, or give one to a crystal that really has none."], "caution": "Some of these results are doubtful; see the notes after them.", "structure": {"cell": {"a": 7.211, "b": 12.462, "c": 6.784, "beta": 110.62}, "sites": [["Bi", "2a", 0, 0, 0], ["Cm", "2a", 0, 0.3327, 0], ["Br", "4c", 0.2389, 0.1667, 0.2593], ["Br", "4c", 0.2451, 0.3369, 0.747], ["Br", "4c", 0.2457, 0.9953, 0.7471]], "relaxed_in": "r²SCAN+rVV10", "starting_structure": "a guess, made by putting other elements into another crystal's structure, with its cell estimated from like compounds, by learned potentials and a fit to DFT's volumes"}, "values": {"electron_mass_mₑ": "over 50", "electron_masses_by_direction_mₑ": {"at 9° from the normal to the bc plane": "over 50", "along b": "over 50", "at 9° from c": "over 50"}, "electron_mass_within_layers_mₑ": "over 50", "electron_density_of_states_mass_mₑ": 19, "effective_density_of_conduction_states_at_300_K_per_cm3": 2e+21, "conduction_bottom_at": "zone-boundary point k = (0.5, 0.5, −0.5)", "distance_to_the_next_conduction_band_of_its_spin_eV": 0.0, "distance_to_the_conduction_bottom_of_the_other_spin_eV": 0.49, "hole_mass_mₑ": 2.5, "hole_masses_by_direction_mₑ": {"at 9° from the normal to the bc plane": 1.8, "at 9° from c": 2.8, "along b": 3.4}, "hole_mass_within_layers_mₑ": 2.4, "hole_density_of_states_mass_mₑ": 3.7, "effective_density_of_valence_states_at_300_K_per_cm3": 1.8e+20, "valence_top_at": "near k = (0.21, 0.33, 0.17)", "distance_to_the_next_valence_band_of_its_spin_eV": 0.03, "distance_to_the_valence_top_of_the_other_spin_eV": 0.1}, "ground_state": {"method": "r²SCAN+rVV10", "program": "dft", "energy_above_hull_meV_per_atom": 26, "magnetic_order": "ferromagnetic", "kind_of_order_is_decided_in_this_method": false}, "notes_on_the_results": {"notes": ["Electrons, whose edge lies at the zone-boundary point k = (0.5, 0.5, −0.5): 64 mₑ at 9° from the normal to the bc plane, 82 along b and 180 at 9° from c, with a harmonic mean of 90. Within the layers the mass runs from 66 mₑ along a to 82 along b, with a harmonic mean of 73. Their density-of-states mass, that of one band with both spins which would hold as many carriers as all their valleys do, is 18.6 mₑ. At the edge's own wavevector, the next band of its spin lies 0.08 eV higher. Among the states within 0.1 eV of the edge, that vertical distance falls to zero. The other spin's edge lies about 0.49 eV higher.", "HSE06 puts the valence top near k = (0.21, 0.02, 0.27), so the holes' masses may differ from these.", "The remaining notes are on the crystal's structure and ground state.", "The magnetic order is undecided, since the lowest states are too close to rank with confidence.", "The gap depends on the order: in r²SCAN+rVV10 and on the same k-points, another state, with opposed spins and no net moment, has a gap that is 0.06 eV wider."]}, "run_times": {"this_property": ["r²SCAN+rVV10 single point with band energies, 6 runs (8 atoms, 150 k-points, spin-polarised): from 34 s (bands at 63 k-points) to 2.5 min (bands at 320 k-points) on 16 vCPUs, summing to 9.4 min.", "BoltzTraP2, band interpolation and Boltzmann transport (8 atoms, 14 bands, 564 irreducible k-points): 13 s on 4 vCPUs (AMD EPYC).", "Together these used 2.5 vCPU-hours."]}}